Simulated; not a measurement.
{"formula": "La5Cu2Au3Al15", "space_group": "I4mm", "property": "orbital make-up of the electronic states", "method": {"name": "r²SCAN, with Löwdin's projections of the states", "program": "our DFT code", "known_error": "In our tests on 61 crystals, our DFT code and VASP agreed within 0.05 eV on a centre and 1 point on a share nine times in ten, but another choice of orbitals often changes a share by 10 to 60% of itself, and typically moves a centre by 0.1 eV, or by 0.3 for an early metal's d and 0.7 for a metal's p."}, "notes": ["Our DFT code projects the states on free atoms' orbitals, made orthogonal by Löwdin's method, and our own script averages over energy, so counts and shares are approximate.", "A shell's centre is the mean energy of the middle 80% of its filled states, over all its element's atoms, and its marks are the means around their 10% and 90% points. Its count includes its share of the bonds, so a formally empty shell has one too.", "Energies are from the Fermi level, and states are counted down to −12 eV, or −17 for La 5d and Al 3p. A shell may have gaps between its marks, so its centre is a mean and needn't be a level. Weight in a distant band can pull a mark far out, and the centre too.", "Densities of states are of both spins, and are converged to about 5%, except beside narrow peaks and in dips. Those at the Fermi level are averaged over about 0.1 eV, so beside a steep edge they take in its tail.", "The rest of the states lies in shells that aren't named, such as most elements' outer s, or in no orbital, as between the atoms. Most metals' empty p shells aren't projected on, so their neighbours' counts and shares take in part of that weight.", "The d shell of La is wide enough to take in part of the neighbours' states, so its weight in the filled states and at the Fermi level can be too high.", "The f shell of La is empty in the free atom, so its count is mixed in from other states, and its weight in the filled states and at the Fermi level depends much on the projection.", "These states are calculated without spin–orbit coupling, which would split Au 5d."], "values": {"filled_shells": {"La 5d": {"electrons_per_atom": 2.3, "centre_eV": -2.14, "lower_mark_eV": -6.1, "upper_mark_eV": -0.4}, "La 4f": {"electrons_per_atom": 0.1, "centre_eV": -1.63, "lower_mark_eV": -4.9, "upper_mark_eV": -0.2}, "Cu 3d": {"electrons_per_atom": 9.7, "centre_eV": -3.58, "lower_mark_eV": -4.1, "upper_mark_eV": -2.8}, "Au 5d": {"electrons_per_atom": 9.5, "centre_eV": -5.73, "lower_mark_eV": -6.5, "upper_mark_eV": -4.4}, "Al 3p": {"electrons_per_atom": 2.2, "centre_eV": -3.01, "lower_mark_eV": -7.2, "upper_mark_eV": -0.7}}, "states_at_the_fermi_level_per_eV_per_atom": 0.25, "mean_states_per_eV_per_atom_in_ranges_from_the_fermi_level": {"−1.5 to 0 eV": 0.52, "−0.3 to 0 eV": 0.32, "0 to 0.3 eV": 0.21, "0 to 1.5 eV": 0.35}, "shares_at_the_fermi_level_percent": {"Al 3p": 43, "La 5d": 35, "La 4f": 5, "Au 5d": 2, "Cu 3d": 2, "the rest": 14}, "states_at_the_fermi_level_per_eV_per_atom_of_its_element": {"La 5d": 0.43, "La 4f": 0.058, "Cu 3d": 0.054, "Au 5d": 0.048, "Al 3p": 0.18}}, "structure": {"cell": {"a": 4.345, "c": 53.891}, "sites": [["La", "2a", 0, 0, 0], ["La", "2a", 0, 0, 0.1957], ["La", "2a", 0, 0, 0.3987], ["La", "2a", 0, 0, 0.5976], ["La", "2a", 0, 0, 0.7971], ["Cu", "2a", 0, 0, 0.1248], ["Cu", "2a", 0, 0, 0.5273], ["Au", "2a", 0, 0, 0.3253], ["Au", "2a", 0, 0, 0.7236], ["Au", "2a", 0, 0, 0.9269], ["Al", "2a", 0, 0, 0.0798], ["Al", "2a", 0, 0, 0.2787], ["Al", "2a", 0, 0, 0.4824], ["Al", "2a", 0, 0, 0.6769], ["Al", "2a", 0, 0, 0.8804], ["Al", "4b", 0, 0.5, 0.0491], ["Al", "4b", 0, 0.5, 0.1467], ["Al", "4b", 0, 0.5, 0.2486], ["Al", "4b", 0, 0.5, 0.3503], ["Al", "4b", 0, 0.5, 0.4518]], "relaxed_in": "r²SCAN", "starting_structure": "a calculated one from the Materials Project"}, "ground_state": {"method": "r²SCAN", "program": "our DFT code", "energy_above_hull_meV_per_atom": 1, "magnetic_order": "none"}, "notes_on_the_results": {"notes": ["Within 1.5 eV of the Fermi level the density of states, per eV and atom and averaged over about 0.1 eV, is highest (0.75) at −1.30 eV. It stays above half of that from −2.43 to −0.28 eV, which reaches beyond those 1.5 eV. Within 1.5 eV of the Fermi level it is lowest (0.18) at +0.30 eV."]}, "run_times": {"this_property": ["Our DFT code, r²SCAN single point with density of states (25 atoms, 8×8×8 k-mesh, 15×15×15 k-mesh for the density of states): 4.5 min on 16 vCPUs (AMD EPYC)."]}}